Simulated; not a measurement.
{"formula": "IrPSe", "space_group": "Pca2_1", "property": "spontaneous polarisation and its reversal", "method": {"name": "r²SCAN, with a search for a non-polar structure from which the Berry phase could be followed, at 0 K", "program": "The DFT code, with our own scripts for that search", "known_error": "In our tests on eight crystals a second program repeated the reference's energy within about 4 meV per atom, but those references all had sound paths to their crystals, and lay less than 200 meV per atom above them."}, "notes": ["The reference was relaxed with its symmetry held, and is given with its own axes, origin and order of sites.", "The search went on to far references, which take a large shear, or a shift of over 1.2 Å for some atom or 0.56 Å as a root mean square.", "Of six far references that were found, DFT was given only the two that a learned potential, PET-OMat, chose after relaxing each itself. No value here is the potential's.", "References were sought only in the crystal's primitive cell. An antipolar order that needs a larger cell wasn't tried, and could lie far lower, even below the crystal.", "The values leave out spin–orbit coupling.", "The remaining notes are on the crystal's structure and ground state.", "The gap in r²SCAN is typically 20 to 30% too narrow, by our tests."], "caution": "Some of these results are doubtful; see the notes after them.", "structure": {"cell": {"a": 5.826, "b": 5.873, "c": 5.805}, "sites": [["Ir", "4a", 0.0155, 0.2309, 0], ["P", "4a", 0.1163, 0.1258, 0.3775], ["Se", "4a", 0.1135, 0.6405, 0.1059]], "relaxed_in": "r²SCAN", "starting_structure": "a calculated one from the Open Quantum Materials Database"}, "values": {"spontaneous_polarisation_μC_per_cm2": null, "switching_barrier_upper_bound_meV_per_atom": null, "polar_well_depth_upper_bound_meV_per_atom": null, "ideal_switching_field_upper_bound_MV_per_cm": null, "reference_energy_above_the_crystal_meV_per_atom": 693, "reference_structure": {"space_group": "Pbcm", "cell": {"a": 6.201, "b": 5.932, "c": 5.462}, "sites": [["Ir", "4d", 0.2197, 0.0325, 0.25], ["P", "4c", 0.9648, 0.25, 0], ["Se", "4d", 0.3912, 0.4194, 0.25]]}}, "ground_state": {"method": "r²SCAN", "program": "dft", "energy_above_hull_meV_per_atom": 0, "magnetic_order": "none"}, "notes_on_the_results": {"notes": ["No polarisation or barrier is given. The reference is a non-polar structure halfway to the reversed crystal, but it has no gap, or one under 0.15 eV, in r²SCAN (whose gaps are usually too narrow). Each atom is taken straight to a nearby place of its kind in the reversed copy, so routes on which a group turns far, and most on which layers slide, aren't tried.", "The reference lies so high that it says little of how firmly the crystal is polar, and no depth is given for the polar well.", "A far one, in space group P2/c, lies 563 meV per atom above the crystal. It gives no polarisation, since it has no gap, or one under 0.15 eV, in r²SCAN (whose gaps are usually too narrow).", "A far one, in space group Pbcm, lies 811 meV per atom above the crystal. It gives no polarisation, since it has no gap, or one under 0.15 eV, in r²SCAN (whose gaps are usually too narrow)."]}, "run_times": {"this_property": ["r²SCAN relaxation, 4 runs (12 atoms): from 64 s (48 k-points, 10 steps) to 2.1 min (54 k-points, 21 steps) on 4 vCPUs (Intel Xeon), summing to 5.8 min.", "r²SCAN relaxation, 5 runs (12 atoms): from 19 s (200 k-points, 6 steps) to 28 s (180 k-points, 9 steps) on 16 vCPUs (Intel Xeon), summing to 1.9 min.", "r²SCAN single point, 2 runs (12 atoms): 9 s (400 k-points) and 13 s (392 k-points) on 16 vCPUs.", "r²SCAN single point (12 atoms, 432 k-points): 59 s on 4 vCPUs (Intel Xeon).", "The learned potential PET-OMat, screening of polarisation-switching paths (12 atoms, 6 paths): 31 s on 4 vCPUs (AMD EPYC).", "Together these used 66 vCPU-minutes."]}}